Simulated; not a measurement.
{"formula": "K3CePu2S6", "space_group": "C2/m", "property": "relaxed structure and formation energy", "method": {"name": "r²SCAN+rVV10", "program": "dft", "known_error": "On compounds of Pa to Cm in our tests, with or without rVV10, it missed over 50 measured formation enthalpies by 0.07 to 0.08 eV per atom and 147 volumes by 2.2% on average."}, "notes": ["A learned potential took the relaxation's first steps, and DFT finished it. No distortion of lower symmetry was looked for, except any that an order of spins or orbitals brings, so the crystal may be unstable against one.", "The values with spin–orbit coupling rest on a further run, with no atom moved and the spins started along c. All the others leave it out. With Pa to Cm we haven't tested the coupling's effect on the formation energy against measurement, and it can differ much between functionals and between programs.", "The hull is built from a list of measured and predicted phases of these elements, in the same method. Most of those were relaxed by a learned potential and then loosely by DFT, which in a few left the potential's cell as it was.", "In our tests the cohesive energies of Th to Cm missed by up to 1 eV per atom.", "The density takes Pu's mass number as 244.", "A label such as K1 counts that element's sites, in the structure's order.", "The formation energy is relative to bcc K, fcc Ce, distorted δ-Pu (not its usual form, antiferromagnetic in r²SCAN+rVV10, unlike the real metal) and orthorhombic S₈.", "Our list of phases has no other structure of this formula, so none was compared.", "r²SCAN leaves the 4f electron of trivalent Ce at the Fermi level, which can make an insulator a metal. A partly filled 4f shell has several states in r²SCAN, and a calculation can end in one that is up to 0.1 eV per atom above the lowest.", "A partly filled 5f shell has several states in r²SCAN, and a calculation can end in one that is up to 0.1 eV per atom above the lowest, with another gap and another ranking of the magnetic orders.", "The moments on plutonium are the spins alone, without the orbital moment, which opposes the spin and is usually as large or larger. The real moments on plutonium, and their order, may be quite different, or they may vanish. With five 5f electrons plutonium's real moment is about 1 μB at most, and with six it is zero, so a larger spin here doesn't mean a larger real moment.", "Plutonium has no stable isotope, so this crystal is radioactive.", "r²SCAN+rVV10 can choose the wrong magnetic order, or give one to a crystal that really has none.", "The moment on Ce is the spin alone, without the orbital moment, which opposes the spin and is usually larger."], "caution": "Some of these results are doubtful; see the notes after them.", "values": {"formation_energy_eV_per_atom": -2.03, "energy_above_hull_meV_per_atom": 0, "cohesive_energy_eV_per_atom": 4.78, "band_gap_eV": 0.26, "gap_is_direct": true, "least_direct_gap_eV": 0.26, "density_g_per_cm3": 4.77, "volume_Å3_per_atom": 27.18, "magnetic_order": "ferromagnetic", "kind_of_order_is_decided_in_this_method": false, "net_moment_μB_per_formula_unit": 11.0, "formation_energy_with_spin_orbit_eV_per_atom": -2.018, "band_gap_with_spin_orbit_eV": 0.33, "dimensions_of_bonding": 3, "is_polar": false, "nearest_neighbours_Å": {"Pu–S": 2.82, "Ce–S": 2.86, "K–S": 3.17}, "neighbours": {"K1": "6 S (2 at 3.17 and 4 at 3.22 Å) [KS₆ octahedron, angles 80 to 100°]", "K2": "6 S (2 at 3.19 and 4 at 3.21 Å) [KS₆ octahedron, angles 80 to 99°]", "Ce": "6 S at 2.86 Å [CeS₆ octahedron, angles 85 to 95°]", "Pu": "6 S (4 at 2.82 and 2 at 2.83 Å) [PuS₆ octahedron, angles 84 to 95°]", "S1": "2 Pu at 2.82 Å, 1 Ce at 2.86 Å and 3 K (1 at 3.17 and 2 at 3.21 Å)", "S2": "2 Pu at 2.82 and 2.83 Å, 1 Ce at 2.86 Å and 3 K (1 at 3.19, 1 at 3.21 and 1 at 3.22 Å)"}, "lowest_mixture_of_other_formulas": [{"formula": "KPuS2", "space_group": "R-3m", "share_of_atoms": 0.667, "formation_energy_eV_per_atom": -1.972, "structure_is_by_analogy": true}, {"formula": "KCeS2", "space_group": "R-3m", "share_of_atoms": 0.333, "formation_energy_eV_per_atom": -2.144, "structure_is_from": "the Materials Project"}], "energy_above_that_mixture_meV_per_atom": -1}, "structure": {"cell": {"a": 7.187, "b": 12.55, "c": 7.625, "beta": 108.45}, "sites": [["K", "2a", 0, 0, 0], ["K", "4g", 0, 0.3338, 0], ["Ce", "2d", 0, 0.5, 0.5], ["Pu", "4h", 0, 0.1667, 0.5], ["S", "4i", 0.2306, 0, 0.7077], ["S", "8j", 0.2379, 0.3313, 0.7075]], "relaxed_in": "r²SCAN+rVV10", "before_relaxation": {"source": "a calculated one from the Alexandria database", "space_group": "C2/m", "cell": {"a": 7.178, "b": 12.433, "c": 7.718, "beta": 108.06}, "sites": [["K", "2a", 0, 0, 0], ["K", "4g", 0, 0.3332, 0], ["Ce", "2d", 0, 0.5, 0.5], ["Pu", "4h", 0, 0.1667, 0.5], ["S", "4i", 0.2314, 0, 0.7017], ["S", "8j", 0.2351, 0.3321, 0.7016]]}}, "notes_on_the_results": {"notes": ["Through its 6 S, Ce shares edges with 6 Pu. Through its 6 S, Pu shares edges with 3 Ce and 3 Pu. That count leaves out K.", "The magnetic order is undecided, since the lowest states are too close to rank with confidence.", "The gap depends on the order: in r²SCAN+rVV10 and on the same k-points, another state, with opposed spins and no net moment, has a gap that is 0.12 eV wider.", "The band gap is direct, at the zone-boundary point k = (0, 0, 0.5). Both edges of the gap belong to the majority spin. The valence bands are as high at Γ, to within 0.01 eV. r²SCAN puts the filled 5f levels of plutonium too high and the empty ones too low, so the real gap may be much wider than r²SCAN's. Here k is in the reciprocal axes of the conventional cell.", "Spin–orbit coupling changes the gap by at most a third, and on average narrows the direct gaps by under a third of the least one, so the bands are taken not to be inverted by it."]}, "run_times": {"relaxation_and_ground_state": ["The learned potential PET-OMat, first guess at the structure, which DFT may not use (12 atoms): 8 s on 4 vCPUs (AMD EPYC).", "r²SCAN+rVV10 single point, 5 runs (12 atoms, spin-polarised): from 64 s to 5.2 min (both of those: 36 k-points, light settings) on 4 vCPUs, summing to 15 min.", "r²SCAN+rVV10 single point, 18 runs (spin-polarised): from 24 s (12 atoms, 4×4×4 k-mesh, light settings) to 18 min (48 atoms, 16 k-points, light settings) on 16 vCPUs, summing to 47 min.", "r²SCAN+rVV10 single point (48 atoms, 48 k-points, spin-polarised): 36 min on 32 vCPUs (AMD EPYC).", "r²SCAN+rVV10 relaxation, 2 runs (spin-polarised): 3.0 min (24 atoms, 32 k-points, 4 steps) and 3.7 min (12 atoms, 4×4×4 k-mesh, 6 steps) on 16 vCPUs (AMD EPYC).", "r²SCAN+rVV10 relaxation (48 atoms, 18 k-points, spin-polarised, 4 steps): 54 min on 32 vCPUs (AMD EPYC).", "r²SCAN+rVV10 relaxation, with its SCF unconverged (48 atoms, 18 k-points, spin-polarised): 10 min on 16 vCPUs (AMD EPYC).", "r²SCAN+rVV10 single point, with its SCF unconverged (48 atoms, 48 k-points, spin-polarised): 15 min on 16 vCPUs (AMD EPYC).", "r²SCAN+rVV10 single point with band energies, 3 runs (12 atoms, spin-polarised): from 44 s (36 k-points, bands at 15 k-points) to 3.0 min (192 k-points, bands at 129 k-points) on 16 vCPUs, summing to 5.6 min.", "r²SCAN+rVV10+SOC single point with band energies, 2 runs (12 atoms, 36 k-points): 5.1 min (bands at 15 k-points) and 6.8 min (with a search for the band edges over many further k-points) on 16 vCPUs (AMD EPYC).", "Together these used 75 vCPU-hours."]}}